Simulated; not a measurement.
{"material": "amorphous SiO₂/largely crystalline HfO₂ with an oxide layer of 75% Al and 25% B", "family": "dipole layers between amorphous silica and largely crystalline hafnia", "design": {"dopant": "Al", "codopant": "B", "share": 25}, "added_cations_1e14_per_cm2": {"Al": 5.44, "B": 1.81}, "method": "Learned potentials made this structure. NEP89 quenched the two films, and PET-MAD relaxed them, and then, with every mass set to 25 u, melted the middle of the stack at 5000 K, held it at 3200 K for 4.5 ps, cooled it to 1400 K in 9 ps and then to 100 K, and relaxed it. r²SCAN at 500 eV (PAW, Γ point, dipole correction) then relaxed it for up to 12 steps, towards 0.12 eV/Å. Atoms tagged 0 stayed where the potentials put them, and those tagged 2 moved as one body. The undoped stacks' and crystalline oxides' values were calculated beforehand in the DFT code, with the same PAW files. A threshold shift is the vacuum step of a blank, which is the same stack with a layer of HfO₂, less this stack's.", "check_against_measurements": "This method missed its check: for six elements, differences between mean shifts were 0.32 V off, where 0.25 was allowed and predicting no change gives 0.44. That supports a large change's direction, and not its size. The other quantities are unchecked. Measured with Al alone, in other stacks: +40 mV for each 10¹⁴/cm² (Suarez-Segovia et al., IEEE Electron Device Letters), and +0.12 V for 0.56 nm of its oxide (Zheng et al., IEEE Transactions on Electron Devices, 2022). No measured shift was compared for B.", "limits": "There is no silicon channel, gate metal or fixed charge, and the layer was put at the interface by hand. The potentials have no explicit long-range electrostatics. PET-MAD's energies favour large dipoles more than r²SCAN's do, so it probably exaggerates differences between layers. The slab's free faces can set its gap. The melt's height is fixed by an assumed volume for each oxide, which the added thickness mostly repeats.", "note": "This is one small glass. Its step scatters from glass to glass by 0.6 to 1.2 V, depending on the layer, so only the mean of many is a prediction. A state's shares are as the DFT code divides it among the atoms, and another division would give other shares.", "zero_of_the_shifts": "The blank only adds HfO₂ to HfO₂, which should shift nothing, yet its vacuum step lies 0.26 ± 0.05 V from that of the stack with no layer, for an unknown cause. So the zero of these shifts is unsure by about that much, and those from the blank were mostly more negative than the measured ones.", "threshold_shift_of_all_cells_V": {"mean": 0.13, "standard_error": 0.077, "cells": 128, "mean_from_the_stack_with_no_layer": 0.394}, "r2SCAN": {"vacuum_step_hafnia_less_silica_eV": -1.663, "slab_gap_eV": 3.894, "highest_filled_state_shares": {"Si": 0.0, "O": 0.95, "Hf": 0.05, "Al": 0.0, "B": 0.0}, "lowest_empty_state_shares": {"Si": 0.0, "O": 0.42, "Hf": 0.58, "Al": 0.0, "B": 0.0}, "threshold_shift_V": 0.396, "largest_force_left_eV_per_angstrom": 0.073, "dopants": {"Al": {"effective_coordination_number": 4.04, "oxygen_bond_angstrom": 1.774, "share_of_its_oxygens_on_Si": 0.32, "share_of_its_oxygens_on_Hf": 0.68}, "B": {"effective_coordination_number": 2.92, "oxygen_bond_angstrom": 1.372, "share_of_its_oxygens_on_Si": 0.0, "share_of_its_oxygens_on_Hf": 0.83}}, "Si_O_Si_bridges": 44, "oxygens_on_one_Si": 8, "O_O_bonds": 0}, "structure_from_the_learned_potentials": {"cell_angstrom": [10.5, 10.5, 29.0], "elements": "Si O Si O O O O O O Si O O Si O O O Si O O O Si O O O Si O O O O O Si O Si Si Si Si Si Si O O O O O Si Si O O O Si O O Si O Si Si O O Si O Si O O O O Si O O O O O Si O O O O Hf O O O O Hf O O Hf O Hf Hf O O O O O Hf O Hf O Hf O Hf Hf Hf O Hf O Hf O Hf O Hf O O Hf O O Hf O Hf O O O O O O Hf Hf Hf Hf O O O O Hf O O O O O O O O O Hf O O Al O Al O O Al O O O O O B B O Al O O O Al Al", "tags": "11010110011110111000000011111010111100011100100100101001100110111001000112222112122212121111211211121212221122211211221112111221122222221111221211111111111111111111", "positions_angstrom": [[10.012, 3.703, 12.913], [8.724, 2.431, 13.158], [9.562, 9.841, 6.744], [10.219, 6.86, 11.633], [8.583, 8.67, 6.136], [1.083, 3.736, 12.575], [1.329, 1.383, 12.181], [3.155, 3.699, 8.3], [9.185, 4.072, 6.04], [4.496, 7.01, 10.918], [2.36, 10.275, 10.548], [0.202, 9.516, 11.886], [7.518, 7.541, 9.897], [2.905, 9.26, 8.032], [3.643, 8.149, 10.188], [5.611, 3.264, 10.036], [2.427, 8.967, 9.582], [1.441, 1.63, 7.735], [7.373, 2.01, 6.219], [2.531, 6.176, 7.749], [7.741, 3.559, 6.671], [5.068, 5.57, 8.029], [2.299, 7.861, 5.809], [6.284, 1.317, 8.491], [1.608, 10.319, 11.997], [1.42, 2.952, 10.059], [8.686, 8.57, 10.469], [5.337, 4.87, 12.071], [7.499, 0.167, 12.592], [8.574, 0.166, 7.761], [7.463, 9.785, 13.97], [7.752, 3.458, 8.326], [4.919, 7.725, 14.034], [6.895, 2.544, 9.377], [5.082, 3.376, 11.574], [7.521, 1.711, 12.164], [7.122, 0.737, 7.234], [2.515, 6.272, 6.132], [0.587, 4.054, 7.755], [2.379, 9.807, 13.316], [9.796, 4.216, 14.407], [3.765, 5.688, 10.167], [2.121, 0.061, 5.831], [1.067, 1.28, 6.166], [8.887, 5.926, 11.53], [4.037, 5.784, 5.655], [10.129, 0.573, 5.832], [0.948, 8.258, 9.764], [3.575, 5.255, 8.584], [0.416, 9.106, 7.256], [9.306, 4.376, 11.64], [7.108, 8.424, 6.835], [7.813, 6.309, 12.654], [5.492, 5.781, 6.469], [1.964, 9.177, 6.706], [6.053, 7.383, 10.578], [7.161, 0.268, 15.231], [1.657, 3.068, 8.471], [7.347, 8.009, 8.395], [1.926, 2.757, 11.587], [8.227, 6.087, 10.048], [6.373, 9.893, 6.676], [4.347, 7.332, 12.538], [3.527, 2.918, 11.71], [10.256, 8.314, 10.902], [0.985, 2.749, 5.457], [1.237, 5.369, 5.584], [7.85, 1.985, 10.596], [6.233, 7.219, 6.203], [6.572, 4.59, 6.143], [0.334, 4.105, 6.154], [6.218, 8.715, 13.881], [5.569, 3.603, 18.06], [2.401, 8.16, 21.722], [0.638, 3.227, 23.538], [4.15, 7.046, 22.009], [5.896, 5.64, 21.524], [4.43, 0.509, 15.661], [4.132, 1.567, 19.827], [7.654, 0.42, 23.474], [6.041, 10.423, 19.508], [4.146, 3.231, 23.536], [0.645, 0.418, 23.48], [4.144, 1.796, 22.011], [0.506, 4.367, 18.98], [0.65, 7.044, 22.016], [9.388, 5.532, 19.459], [7.642, 3.23, 23.534], [4.043, 4.279, 19.873], [0.662, 9.491, 19.118], [3.901, 8.311, 15.152], [0.63, 0.421, 15.787], [9.393, 4.379, 23.111], [0.922, 8.457, 15.727], [5.759, 5.264, 19.375], [2.389, 0.383, 21.526], [9.507, 0.219, 19.367], [5.003, 6.093, 17.645], [7.538, 2.529, 18.19], [2.392, 4.378, 23.111], [2.428, 0.244, 19.296], [5.894, 2.911, 21.716], [0.734, 8.06, 17.712], [4.143, 5.67, 23.477], [0.64, 1.793, 22.009], [4.156, 8.479, 23.537], [7.808, 7.783, 17.794], [2.659, 9.381, 17.471], [5.895, 4.38, 23.105], [7.65, 8.479, 23.535], [5.901, 8.163, 21.714], [4.11, 7.966, 18.002], [0.556, 3.229, 16.863], [9.393, 5.639, 21.53], [2.42, 5.562, 19.453], [6.858, 4.253, 14.327], [9.403, 9.632, 23.107], [9.404, 8.161, 21.722], [0.706, 1.371, 19.913], [7.297, 6.172, 16.768], [9.273, 9.11, 17.148], [0.655, 8.476, 23.543], [7.793, 4.235, 19.296], [5.966, 4.739, 16.16], [2.54, 9.854, 15.27], [7.646, 1.795, 22.005], [5.903, 9.628, 23.106], [7.551, 6.756, 19.657], [2.631, 1.592, 17.807], [5.898, 0.387, 21.524], [7.641, 5.672, 23.483], [7.65, 7.046, 22.01], [4.147, 0.42, 23.479], [2.391, 2.907, 21.726], [9.399, 0.386, 21.519], [2.386, 5.635, 21.528], [2.346, 6.845, 17.875], [5.933, 8.902, 17.332], [4.144, 6.85, 19.845], [7.757, 9.406, 19.335], [0.644, 5.668, 23.488], [2.402, 9.629, 23.111], [7.565, 1.44, 19.965], [9.392, 2.914, 21.717], [6.412, 5.514, 13.245], [8.918, 9.183, 14.283], [9.993, 9.557, 15.574], [4.24, 9.46, 19.443], [5.46, 6.267, 14.583], [8.299, 3.435, 14.783], [4.68, 2.997, 15.68], [6.159, 1.003, 17.81], [2.657, 1.742, 15.11], [6.047, 2.348, 12.435], [0.677, 6.728, 19.951], [3.998, 1.87, 15.472], [1.149, 3.834, 17.876], [9.645, 6.745, 17.903], [3.875, 2.919, 18.612], [2.53, 4.072, 17.965], [9.157, 1.436, 17.914], [7.68, 3.375, 16.398], [5.939, 10.483, 16.391], [1.456, 1.846, 16.394]]}, "structure_after_r2SCAN": {"cell_angstrom": [10.5, 10.5, 29.0], "elements": "Si O Si O O O O O O Si O O Si O O O Si O O O Si O O O Si O O O O O Si O Si Si Si Si Si Si O O O O O Si Si O O O Si O O Si O Si Si O O Si O Si O O O O Si O O O O O Si O O O O Hf O O O O Hf O O Hf O Hf Hf O O O O O Hf O Hf O Hf O Hf Hf Hf O Hf O Hf O Hf O Hf O O Hf O O Hf O Hf O O O O O O Hf Hf Hf Hf O O O O Hf O O O O O O O O O Hf O O Al O Al O O Al O O O O O B B O Al O O O Al Al", "tags": "11010110011110111000000011111010111100011100100100101001100110111001000112222112122212121111211211121212221122211211221112111221122222221111221211111111111111111111", "positions_angstrom": [[10.036, 3.666, 12.86], [8.769, 2.356, 13.095], [9.562, 9.841, 6.744], [10.246, 6.834, 11.597], [8.583, 8.67, 6.136], [1.112, 3.705, 12.547], [1.383, 1.342, 12.211], [3.155, 3.699, 8.3], [9.185, 4.072, 6.04], [4.498, 6.996, 10.896], [2.364, 10.278, 10.512], [0.207, 9.511, 11.858], [7.524, 7.523, 9.888], [2.905, 9.26, 8.032], [3.652, 8.151, 10.188], [5.632, 3.252, 10.027], [2.435, 8.958, 9.57], [1.441, 1.63, 7.735], [7.373, 2.01, 6.219], [2.531, 6.176, 7.749], [7.741, 3.559, 6.671], [5.068, 5.57, 8.029], [2.299, 7.861, 5.809], [6.284, 1.317, 8.491], [1.631, 10.28, 11.965], [1.427, 2.908, 10.058], [8.693, 8.546, 10.469], [5.357, 4.798, 12.071], [7.511, 0.087, 12.519], [8.574, 0.166, 7.761], [7.479, 9.669, 13.872], [7.752, 3.458, 8.326], [4.933, 7.604, 13.997], [6.909, 2.532, 9.367], [5.109, 3.313, 11.564], [7.549, 1.639, 12.115], [7.122, 0.737, 7.234], [2.515, 6.272, 6.132], [0.587, 4.054, 7.755], [2.44, 9.668, 13.217], [9.795, 4.185, 14.343], [3.756, 5.681, 10.163], [2.121, 0.061, 5.831], [1.067, 1.28, 6.166], [8.918, 5.9, 11.486], [4.037, 5.784, 5.655], [10.129, 0.573, 5.832], [0.96, 8.245, 9.749], [3.575, 5.255, 8.584], [0.416, 9.106, 7.256], [9.331, 4.346, 11.594], [7.108, 8.424, 6.835], [7.845, 6.272, 12.613], [5.492, 5.781, 6.469], [1.964, 9.177, 6.706], [6.059, 7.354, 10.569], [7.23, 0.125, 15.161], [1.657, 3.068, 8.471], [7.347, 8.009, 8.395], [1.953, 2.71, 11.577], [8.245, 6.073, 10.012], [6.373, 9.893, 6.676], [4.334, 7.25, 12.515], [3.553, 2.86, 11.69], [10.267, 8.297, 10.886], [0.985, 2.749, 5.457], [1.237, 5.369, 5.584], [7.878, 1.948, 10.559], [6.233, 7.219, 6.203], [6.572, 4.59, 6.143], [0.334, 4.105, 6.154], [6.198, 8.635, 13.821], [5.584, 3.374, 17.949], [2.418, 7.889, 21.588], [0.655, 2.956, 23.403], [4.167, 6.776, 21.875], [5.912, 5.369, 21.389], [4.477, 0.304, 15.542], [4.138, 1.326, 19.693], [7.671, 0.149, 23.34], [6.058, 10.171, 19.377], [4.163, 2.96, 23.402], [0.661, 0.147, 23.346], [4.16, 1.525, 21.877], [0.508, 4.14, 18.811], [0.667, 6.773, 21.882], [9.407, 5.296, 19.327], [7.658, 2.958, 23.399], [4.065, 4.048, 19.756], [0.658, 9.251, 18.972], [3.914, 8.13, 15.146], [0.622, 0.241, 15.639], [9.409, 4.108, 22.976], [0.935, 8.284, 15.565], [5.78, 5.038, 19.237], [2.405, 0.112, 21.391], [9.516, -0.012, 19.229], [4.962, 5.851, 17.502], [7.552, 2.296, 18.067], [2.409, 4.108, 22.976], [2.431, 0.004, 19.152], [5.91, 2.64, 21.581], [0.745, 7.852, 17.536], [4.159, 5.399, 23.343], [0.657, 1.522, 21.874], [4.173, 8.208, 23.403], [7.84, 7.56, 17.684], [2.643, 9.181, 17.349], [5.912, 4.109, 22.97], [7.666, 8.208, 23.401], [5.917, 7.892, 21.58], [4.112, 7.745, 17.823], [0.602, 3.07, 16.664], [9.41, 5.368, 21.396], [2.446, 5.347, 19.313], [6.913, 4.153, 14.244], [9.42, 9.361, 22.972], [9.42, 7.89, 21.588], [0.718, 1.123, 19.779], [7.295, 5.909, 16.746], [9.282, 8.893, 16.987], [0.671, 8.205, 23.409], [7.816, 3.992, 19.176], [5.953, 4.528, 16.05], [2.55, 9.694, 15.17], [7.662, 1.524, 21.87], [5.92, 9.358, 22.972], [7.568, 6.515, 19.541], [2.617, 1.377, 17.68], [5.914, 0.116, 21.389], [7.658, 5.401, 23.348], [7.666, 6.775, 21.876], [4.163, 0.149, 23.345], [2.408, 2.636, 21.591], [9.415, 0.115, 21.385], [2.403, 5.364, 21.393], [2.347, 6.636, 17.735], [5.967, 8.675, 17.188], [4.16, 6.617, 19.7], [7.777, 9.157, 19.202], [0.661, 5.397, 23.353], [2.418, 9.358, 22.977], [7.584, 1.181, 19.831], [9.409, 2.643, 21.583], [6.473, 5.439, 13.195], [8.915, 9.007, 14.129], [9.995, 9.368, 15.421], [4.257, 9.219, 19.284], [5.514, 6.166, 14.53], [8.344, 3.328, 14.71], [4.702, 2.794, 15.542], [6.166, 0.774, 17.7], [2.688, 1.519, 15.01], [6.074, 2.264, 12.398], [0.701, 6.469, 19.83], [4.036, 1.657, 15.354], [1.176, 3.631, 17.718], [9.668, 6.541, 17.796], [3.885, 2.694, 18.505], [2.556, 3.85, 17.847], [9.188, 1.226, 17.788], [7.685, 3.156, 16.287], [5.98, 10.268, 16.274], [1.458, 1.646, 16.262]]}, "run_times": ["melt and quench of 2 cells with the learned potential PET-MAD, 64 runs (164 atoms): 2,180 to 7,327 s each on 4 vCPUs (AMD EPYC, Intel Xeon).", "r²SCAN relaxation, 128 runs (164 atoms): 112 to 1,046 s each on 16 vCPUs (AMD EPYC, Intel Xeon).", "HSE06 single point, 4 runs (164 atoms): 366 to 703 s each on 16 vCPUs (AMD EPYC)."]}